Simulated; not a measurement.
{"formula": "Tl2ZnPu3O12", "space_group": "C2/m", "property": "relaxed structure and formation energy", "method": {"name": "r²SCAN", "program": "dft", "known_error": "On compounds of Pa to Cm in our tests, with or without rVV10, it missed over 50 measured formation enthalpies by 0.07 to 0.08 eV per atom and 147 volumes by 2.2% on average."}, "notes": ["A learned potential took the relaxation's first steps, and DFT finished it. No distortion of lower symmetry was looked for, except any that an order of spins or orbitals brings, so the crystal may be unstable against one.", "The values with spin–orbit coupling rest on a further run, with no atom moved and the spins started along c. All the others leave it out. With Pa to Cm we haven't tested the coupling's effect on the formation energy against measurement, and it can differ much between functionals and between programs.", "The hull is built from a list of measured and predicted phases of these elements, in the same method. Most of those were relaxed by a learned potential and then loosely by DFT, which in a few left the potential's cell as it was.", "In our tests the cohesive energies of Th to Cm missed by up to 1 eV per atom.", "Without spin–orbit coupling, which lowers free atoms of Tl, Pb, Bi and Po, the cohesive energy is too high.", "The density takes Pu's mass number as 244.", "A label such as Pu1 counts that element's sites, in the structure's order.", "Our list of phases has no other structure of this formula, so none was compared.", "A partly filled 5f shell has several states in r²SCAN, and a calculation can end in one that is up to 0.1 eV per atom above the lowest, with another gap and another ranking of the magnetic orders. An order of the 5f electrons can distort a crystal far more here than it really does: in our tests it strained a cubic one by 3.5%.", "The moments on plutonium are the spins alone, without the orbital moment, which opposes the spin and is usually as large or larger. The real moments on plutonium, and their order, may be quite different, or they may vanish.", "Plutonium has no stable isotope, so this crystal is radioactive.", "Its gap is called direct or indirect in the zone of the magnetic cell, which is twice as large as the crystal's primitive cell and folds its bands. r²SCAN puts the filled 5f levels of plutonium too high and the empty ones too low, so the real gap may be much wider than r²SCAN's, as it was by 1.5 to 2 eV in our tests of three dioxides.", "With spin–orbit coupling a gap in r²SCAN is usually too narrow, so it needn't be nearer the real one than the gap without.", "r²SCAN can choose the wrong magnetic order, or give one to a crystal that really has none."], "caution": "Some of these results are doubtful; see the notes after them.", "structure": {"cell": {"a": 12.485, "b": 7.873, "c": 7.294, "beta": 120.6}, "sites": [["Tl", "4i", 0.3387, 0, 0.5037], ["Zn", "2a", 0, 0, 0], ["Pu", "2c", 0, 0, 0.5], ["Pu", "4e", 0.25, 0.25, 0], ["O", "4i", 0.0659, 0, 0.325], ["O", "4i", 0.3165, 0, 0.0693], ["O", "8j", 0.1285, 0.1861, 0.0602], ["O", "8j", 0.1324, 0.2011, 0.6825]], "relaxed_in": "r²SCAN", "before_relaxation": {"source": "a calculated one from the Alexandria database", "space_group": "R-3m", "cell": {"a": 7.863, "c": 17.704}, "sites": [["Tl", "6c", 0, 0, 0.3862], ["Zn", "3a", 0, 0, 0], ["Pu", "9d", 0.5, 0, 0.5], ["O", "18h", 0.128, 0.872, 0.9351], ["O", "18h", 0.1306, 0.8694, 0.1908]]}}, "values": {"formation_energy_eV_per_atom": -2.069, "energy_above_hull_meV_per_atom": 124, "cohesive_energy_eV_per_atom": 4.82, "band_gap_eV": 0.95, "gap_is_direct": false, "least_direct_gap_eV": 1.06, "density_g_per_cm3": 7.53, "volume_Å3_per_atom": 17.14, "magnetic_order": "antiferromagnetic", "kind_of_order_is_decided_in_this_method": false, "net_moment_μB_per_formula_unit": 0.0, "formation_energy_with_spin_orbit_eV_per_atom": -2.138, "band_gap_with_spin_orbit_eV": 0.7, "dimensions_of_bonding": 3, "is_polar": false, "nearest_neighbours_Å": {"Pu–O": 1.84, "Zn–O": 2.05, "Tl–O": 2.83}, "neighbours": {"Tl": "6 O at 2.83 to 3.29 Å [5 more O at 3.78 to 3.88 Å]", "Zn": "6 O (4 at 2.05 and 2 at 2.08 Å) [ZnO₆ octahedron, angles 87 to 93°]", "Pu1": "6 O (2 at 1.84 and 4 at 2.18 Å, the nearest two 180° apart) [PuO₆ octahedron, uneven bonds]", "Pu2": "6 O (2 at 1.85, 2 at 2.05 and 2 at 2.10 Å) [PuO₆ octahedron, uneven bonds, angles 86 to 94°]", "O1 and O3": "1 Pu at 1.84 to 1.85 Å, 1 Zn at 2.05 to 2.08 Å and 1 Tl at 2.96 to 3.29 Å", "O2 and O4": "2 Pu at 2.05 to 2.18 Å (135 to 140° apart) and 1 Tl at 2.83 to 3.04 Å"}, "shortest_distances_of_other_pairs_Å": {"Zn–Pu": 3.65, "Tl–Pu": 3.8, "Pu–Pu": 3.91, "Tl–Zn": 3.95}, "lowest_mixture_of_other_formulas": [{"formula": "PuO2", "space_group": "Fm-3m", "share_of_atoms": 0.5, "formation_energy_eV_per_atom": -3.581, "structure_is_from": "the Materials Project"}, {"formula": "Tl2O3", "space_group": "Ia-3", "share_of_atoms": 0.278, "formation_energy_eV_per_atom": -0.783, "structure_is_from": "the Materials Project"}, {"formula": "O2", "space_group": "C2/m", "share_of_atoms": 0.111, "formation_energy_eV_per_atom": -0.028, "structure_is_from": "the Materials Project"}, {"formula": "ZnO", "space_group": "P6_3mc", "share_of_atoms": 0.111, "formation_energy_eV_per_atom": -1.636, "structure_is_from": "the Materials Project"}], "energy_above_that_mixture_meV_per_atom": 124}, "notes_on_the_results": {"notes": ["The lowest orders lie so close that the rougher and the final runs rank them differently, so the kind of order isn't decided.", "The crystal's relaxation began in space group R-3m with 18 atoms in the primitive cell, and didn't keep that symmetry.", "Through its 6 O, Tl shares faces with 1 Zn and 2 Pu, and corners with 3 Pu. Through its 6 O, Zn shares faces with 2 Tl, and corners with 6 Pu. Through its 6 O, Pu1 shares corners with 6 Tl, 2 Zn and 4 Pu (Pu–O–Pu 135°). Through its 6 O, Pu2 shares faces with 2 Tl, and corners with 2 Zn and 4 Pu (Pu–O–Pu 135 to 140°).", "The formation energy is relative to hcp Tl, hcp Zn, distorted δ-Pu (not its usual form, antiferromagnetic in r²SCAN, unlike the real metal) and O₂ molecules.", "Against the structure on which the magnetic orders were first compared, the lowest one's relaxation strains the crystal by up to 1.1% and shifts atoms by up to 0.71 Å.", "Spin–orbit coupling changes the gap by at most a third, and on average narrows the direct gaps by under a third of the least one, so the bands are taken not to be inverted by it. Its band edges weren't searched for again with spin–orbit coupling, so its gap with that may be too wide."]}, "run_times": {"relaxation_and_ground_state": ["The learned potential PET-OMat, first guess at the structure, which DFT may not use (18 atoms): 12 s on 4 vCPUs (AMD EPYC).", "r²SCAN single point, 4 runs (18 atoms): from 37 s (108 k-points, light settings) to 67 s (98 k-points, spin-polarised, light settings) on 4 vCPUs (Intel Xeon), summing to 3.5 min.", "r²SCAN single point, 17 runs (spin-polarised): from 14 s (18 atoms, 128 k-points, light settings) to 4.6 min (36 atoms, 54 k-points, light settings) on 16 vCPUs, summing to 31 min.", "r²SCAN relaxation, 5 runs (spin-polarised): from 91 s (18 atoms, 7×7×7 k-mesh, 2 steps) to 39 min (36 atoms, 36 k-points, 20 steps) on 16 vCPUs (Intel Xeon), summing to 59 min.", "r²SCAN single point with band energies, 3 runs (36 atoms, spin-polarised): from 2.0 min (24 k-points, bands at 12 k-points) to 9.8 min (75 k-points, bands at 98 k-points) on 16 vCPUs (Intel Xeon), summing to 17 min.", "r²SCAN+SOC single point with band energies (36 atoms, 24 k-points, bands at 12 k-points): 19 min on 16 vCPUs (Intel Xeon).", "Together these used 34 vCPU-hours."]}}